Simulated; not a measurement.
{"formula": "Tl4ThSe4", "space_group": "C2/m", "property": "effective masses", "method": {"name": "r²SCAN+rVV10 without spin–orbit coupling or phonons, as the bare bands' conductivity masses, averaged over each edge's carriers at 300 K", "program": "The DFT code and BoltzTraP2 26.3.1", "known_error": "We have no test on the bands of thorium, whose masses depend strongly on the functional."}, "notes": ["A carrier's mass is the harmonic mean over directions.", "The distance to the next band is the least at one k-point, among the states within 0.1 eV of the edge.", "In reality an actinide's 5f bands are much changed by spin–orbit coupling and by correlation, which are left out, so the figures for any edge that is made of them are only a rough guide.", "Coordinates of k are in the reciprocal axes of the conventional cell.", "The remaining notes are on the crystal's structure and ground state.", "The gap in r²SCAN+rVV10 is typically 20 to 30% too narrow, by our tests.", "With spin–orbit coupling a gap in r²SCAN+rVV10 is usually too narrow, so it needn't be nearer the real one than the gap without."], "values": {"electron_mass_mₑ": 0.82, "electron_masses_by_direction_mₑ": {"along b": 0.51, "at 7° from [10−1]": 0.87, "at 11° from [101]": 1.9}, "electron_density_of_states_mass_mₑ": 2.4, "effective_density_of_conduction_states_at_300_K_per_cm3": 9.6e+19, "conduction_bottom_at": "near k = (0.81, 0.43, −0.58)", "distance_to_the_next_conduction_band_eV": 0.19, "hole_mass_mₑ": 0.84, "hole_masses_by_direction_mₑ": {"along b": 0.61, "at 13° from the normal to the bc plane": 0.67, "at 13° from c": 2.3}, "hole_density_of_states_mass_mₑ": 0.85, "effective_density_of_valence_states_at_300_K_per_cm3": 2e+19, "valence_top_at": "Γ", "distance_to_the_next_valence_band_eV": 0.11}, "structure": {"cell": {"a": 14.065, "b": 4.335, "c": 10.665, "beta": 120.56}, "sites": [["Tl", "4i", 0.1872, 0, 0.7553], ["Tl", "4i", 0.4195, 0, 0.5985], ["Th", "2a", 0, 0, 0], ["Se", "4i", 0.1748, 0, 0.3009], ["Se", "4i", 0.3885, 0, 0.0599]], "relaxed_in": "r²SCAN+rVV10", "starting_structure": "a calculated one from the Alexandria database"}, "ground_state": {"method": "r²SCAN+rVV10", "program": "dft", "energy_above_hull_meV_per_atom": 0, "magnetic_order": "none"}, "run_times": {"this_property": ["r²SCAN+rVV10 single point with band energies, 6 runs (9 atoms, 36 k-points): from 9 s to 20 s (both of those: bands at 320 k-points) on 16 vCPUs, summing to 88 s.", "r²SCAN+rVV10 single point with band energies (9 atoms, 36 k-points, bands at 1 k-point): 11 s on 4 vCPUs (Intel Xeon).", "BoltzTraP2, band interpolation and Boltzmann transport (9 atoms, 4 bands, 630 irreducible k-points): 19 s on 4 vCPUs (AMD EPYC).", "Together these used 25 vCPU-minutes."]}}